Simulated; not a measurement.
{"formula": "La2GaSn", "space_group": "Amm2", "property": "magnetic ground state among collinear orders", "method": {"name": "r²SCAN", "program": "dft", "known_error": "On metals with no moment on V to Ni or in an f shell in our tests, it told rightly whether a magnet has a net moment or is an antiferromagnet in 4 of 7, gave moments to 7 of 18 that have no magnetic order, and made weak magnets' moments several times too large. Its competing phases and elements may have used any of our builds. Put on one zero, their energies agreed within 0.13 meV per atom in nine of ten, but about one magnetic run in fifty ended in another state."}, "notes": ["The moments are spins alone, and a site's is that within a sphere whose radius is about 0.4 of its atom's shortest bond.", "A label such as La1 counts that element's sites, in the structure's order.", "The values with spin–orbit coupling rest on a further run, with no atom moved and the spins started along c. All the others leave it out.", "The polarisation is averaged over about 0.1 eV.", "r²SCAN can give a metal moments that are too large, or that the real one lacks, and can choose the wrong order."], "caution": "Some of these results are doubtful; see the notes after them.", "values": {"magnetic_order": "ferromagnetic", "kind_of_order_is_decided_in_this_method": false, "net_moment_μB_per_formula_unit": 1.02, "magnetisation_T": 0.098, "site_moments_μB": {"La1": 0.18, "La2": 0.18}, "spin_polarisation_at_fermi_level_percent": 27, "with_spin_orbit": {"sizes_of_spin_moments_μB": {"La": 0.18}, "net_spin_moment_μB_per_formula_unit": 1.02}, "without_it_on_the_same_k_points": {"sizes_of_spin_moments_μB": {"La": 0.18}, "net_spin_moment_μB_per_formula_unit": 1.02}, "list_of_orders": [{"order": "parallel spins", "energy_meV_per_magnetic_atom": 0}, {"order": "spins opposed in all of the La1–La2 pairs at 3.98 Å (0.2 μB on only half of the La)", "energy_meV_per_magnetic_atom": 3.3}, {"order": "spins opposed in half of the La1–La2 pairs at 3.98 Å (0.2 μB on only 1/4 of the La)", "energy_meV_per_magnetic_atom": 13.3}, {"order": "no moments", "energy_meV_per_magnetic_atom": 34}]}, "structure": {"cell": {"a": 4.358, "b": 4.716, "c": 11.815}, "sites": [["La", "2a", 0, 0, 0], ["La", "2b", 0.5, 0, 0.2829], ["Ga", "2a", 0, 0, 0.7219], ["Sn", "2b", 0.5, 0, 0.5725]], "relaxed_in": "r²SCAN", "starting_structure": "a calculated one, made by putting other elements into a structure from the Materials Project or the Crystallography Open Database and relaxing it with the learned potential PET-OMat"}, "ground_state": {"method": "r²SCAN", "program": "dft", "energy_above_hull_meV_per_atom": 29}, "notes_on_the_results": {"notes": ["By their coarse meshes of k-points, the list's energies can be several meV off.", "The magnetic order is undecided, since the lowest states are too close to rank with confidence. One of them has opposed spins and no net moment, and the values are for another.", "This is the lowest state found from 11 collinear starts. The list's distances and energies, per La, are from rougher runs with fewer k-points, on the structure relaxed from parallel spins. With the two compared states relaxed and with the full k-points, the best other state lies 1.9 meV per La higher."]}}